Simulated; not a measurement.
{"formula": "Ca2(O2)Br3", "space_group": "C2/m", "property": "a calculation that gave no result", "of": {"calculation": "magnetocrystalline anisotropy", "settings": {"functional": "r2SCAN", "self-consistent": false}}, "method": {"name": "magnetocrystalline anisotropy, for the crystal as relaxed in r²SCAN+rVV10", "program": "dft"}, "notes": ["The remaining notes are on the crystal's structure and ground state.", "Where the moments lie on non-metals, the gap in r²SCAN+rVV10 can be far narrower than a hybrid functional's.", "r²SCAN+rVV10 can choose the wrong magnetic order, or give one to a crystal that really has none."], "structure": {"cell": {"a": 12.901, "b": 4.291, "c": 5.929, "beta": 93.4}, "sites": [["Ca", "4i", 0.3739, 0, 0.7276], ["O", "4g", 0, 0.3437, 0], ["Br", "2c", 0, 0, 0.5], ["Br", "4i", 0.2758, 0, 0.2475]], "relaxed_in": "r²SCAN+rVV10", "starting_structure": "a calculated one from the Alexandria database"}, "ground_state": {"method": "r²SCAN+rVV10", "program": "dft", "energy_above_hull_meV_per_atom": 53, "magnetic_order": "antiferromagnetic"}, "notes_on_the_results": {"notes": ["The anisotropy is not settled, since second variation couldn't be solved, and self-consistent runs alone aren't made for an order of so low a symmetry. The finest k-mesh has 30 points, with a smearing of 0.05 eV.", "The remaining notes are on the crystal's structure and ground state.", "The crystal's relaxation began in space group P-1 with 7 atoms in the primitive cell, and ended within 0.03 Å of the higher symmetry of space group C2/m."]}, "run_times": {"this_calculation": ["r²SCAN single point with force-theorem magnetic anisotropy, stopped by an error (14 atoms, 30 k-points, spin-polarised): 33 s on 16 vCPUs (Intel Xeon).", "r²SCAN single point (14 atoms, 30 k-points, spin-polarised): 17 s on 4 vCPUs (Intel Xeon).", "pymatgen, Ewald sums of magnetic dipoles: 1 s on 4 vCPUs (AMD EPYC).", "Together these used 10 vCPU-minutes."]}}